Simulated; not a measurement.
{"formula": "BaPd2GaSn", "space_group": "P4/nmm", "property": "electric field gradients and quadrupole couplings", "method": {"name": "r²SCAN", "program": "our DFT code", "known_error": "In our tests on 74 crystals, 83 quadrupole couplings of various elements lay typically 10% from the measured ones, and within 25% four times in five, though small ones can be far off."}, "notes": ["The gradients are for atoms at rest. Vzz is the tensor's principal value of largest size. A coupling is the size of eQVzz/h, for the isotope's tabulated quadrupole moment Q (Stone, IAEA, INDC(NDS)-0833, 2021). A site's number counts its element's sites in the structure's order.", "Spin–orbit coupling is left out, which can move the gradients at and beside Sn. In our tests it moved some heavy elements' by next to nothing, and Bi's in Bi₂Se₃ by over half."], "caution": "Some of these results are doubtful; see the notes after them.", "structure": {"origin_choice": 2, "cell": {"a": 4.685, "c": 10.502}, "sites": [["Ba", "2c", 0.25, 0.25, 0.2553], ["Pd", "2a", 0.75, 0.25, 0], ["Pd", "2c", 0.25, 0.25, 0.607], ["Ga", "2b", 0.75, 0.25, 0.5], ["Sn", "2c", 0.25, 0.25, 0.8744]], "relaxed_in": "r²SCAN", "starting_structure": "a calculated one from the Open Quantum Materials Database"}, "values": {"sites": {"Ba": {"Vzz_1e21_V_per_m2": -2.49, "asymmetry": 0.0, "isotope": "137Ba", "quadrupole_coupling_size_MHz": 14.2, "highest_NQR_line_MHz": 7.09}, "Pd1": {"Vzz_1e21_V_per_m2": 3.87, "asymmetry": 0.0, "isotope": "105Pd", "quadrupole_coupling_size_MHz": 61.7, "highest_NQR_line_MHz": 18.5}, "Pd2": {"Vzz_1e21_V_per_m2": -2.79, "asymmetry": 0.0, "isotope": "105Pd", "quadrupole_coupling_size_MHz": 44.6, "highest_NQR_line_MHz": 13.4}, "Ga": {"Vzz_1e21_V_per_m2": 3.63, "asymmetry": 0.0, "Vzz_axis": "along c", "isotope": "69Ga", "quadrupole_coupling_size_MHz": 15.0, "highest_NQR_line_MHz": 7.51}, "Sn": {"Vzz_1e21_V_per_m2": 2.27, "asymmetry": 0.0}}}, "ground_state": {"method": "r²SCAN", "program": "our DFT code", "energy_above_hull_meV_per_atom": 58, "magnetic_order": "none"}, "notes_on_the_results": {"notes": ["By Löwdin's projections, Ga's p orbital along the axis of Vzz holds 0.61 electrons, and the two across it 0.68 each on average. These counts move charge from anions to cations, so they compare only between sites with like neighbours, and to about 0.03 electron. In our tests an imbalance of under 0.2 electron followed the gradient poorly.", "The gradient at Pd1 and Pd2 is what is left of large parts that cancel. In our repeats of gradients over 0.3 × 10²¹ V/m² that passed our other checks, our DFT code's and VASP's sizes differed by over a quarter at 3 of 36 sites of Pd and 12 of 55 of Pt.", "At Ba, Pd1, Pd2 and Sn, a coarser mesh of k-points may change the gradient by up to a quarter, or by 0.04 × 10²¹ V/m² where it is small."]}, "run_times": {"this_property": ["Our DFT code, r²SCAN single point with electric field gradients (10 atoms, 1,690 k-points): 17 s on 16 vCPUs (AMD EPYC).", "Our DFT code, r²SCAN single point with electric field gradients (10 atoms, 784 k-points): 65 s on 4 vCPUs (Intel Xeon).", "Our DFT code, r²SCAN single point (10 atoms, 384 k-points): 55 s on 4 vCPUs (Intel Xeon).", "Together these used 13 vCPU-minutes."]}}